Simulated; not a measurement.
{"fragment": "SiH2I", "formula": "SiH2I", "covered_by": "C6H6*, 3 in the cell, or 1.8 a nm²", "abbreviations": {"C6H6": "benzene, C6H6"}, "face": "tetragonal MoSi₂(112)", "about": "Part of a network of reactions for the thermal atomic layer deposition of MoSi2 on itself. The slab was cut from the crystal at rev-vdW-DF2's lattice (a = 3.215, c = 7.867 Å), and is 8.3 Å thick, with its lowest 57% of atoms held and Si outermost. In rev-vdW-DF2 it had the lowest surface energy of 19 endings of 9 low-index faces that aren't polar, each in its smallest cell, at chemical potentials midway between those of the film's equilibria with its two neighbouring solids. In rev-vdW-DF2's tests of this slab with Cl, CO and an adatom, a finer k-mesh than the energies' moved an energy of adsorption by up to 0.02 eV (1.8%), a wider cell (where the site was the same) by 0.03 eV (2.3%), and more held layers by 0.09 eV (7.4%), where the percentages are of those energies' mean size. Its outer atoms shift off their symmetric places, in patterns that lie within 0.02 eV a cell of one another. The film is taken to be this form of the crystal, though it may grow in another, or be amorphous.", "method": "Plane-wave PAW DFT in our DFT code. rev-vdW-DF2 made the structures and vibrations, from starts that learned potentials proposed, and r²SCAN+rVV10, optB88-vdW and RPBE are single points on those structures. optB88-vdW is close kin to rev-vdW-DF2, so their agreement shows little. RPBE has no dispersion, so it binds large fragments too weakly, to the slab and to each other. A star marks what is adsorbed. Energies are electronic, with no zero-point energy unless they say so. PET-MAD ran with D3 dispersion. The slab is Mo32Si80, with its lowest 64 atoms held, in a cell of 1.65 nm² by 25 Å, with a dipole correction. Its k-mesh is 2×2 shifted for structures and 2×2 shifted for energies, which are extrapolated from a Gaussian smearing of 0.2 eV. Each energy had a search for lower electronic states. rev-vdW-DF2's also tested for a magnet, and the other methods have spin only where it found one. In a bond or a structure the slab's atoms are marked (s) and the layer's (l), and z is from the slab's highest atom under the layer alone. Atoms count as bonded within 1.22 times the sum of their covalent radii plus 0.1 Å, and hollows of different stacking aren't told apart. Wavenumbers are with the slab held still, so by the reduced mass the stretch of a bond to one of its atoms is too low, by up to about half where that atom is much the lighter. The layer is held still too, so the stretch of a heavy atom's bond to one of its light atoms can be several times too low. The layer's copies are spectators, and whatever the equation names is added to them. Every structure has that same count, which stay whole on the slab but are arranged anew, and its energy is taken against the layer alone, as its own search arranged it, which needn't be the lowest way. What is added can squeeze the spectators into the rest of a small cell, which can cost more than on a wide face at this coverage. Only a metal atom that is added, bare or in a complex, may bond to spectators, and not if one of its ligands is their like. Any other bond to one counts as another species, and so as another step. Whether such a layer would form, or last at a process's temperature, isn't tested here.", "the_layer_alone_in_rev-vdW-DF2": {"copies_by_their_bonds": {"C to 1 Si (×2)": 3}}, "known_errors": ["Against 9 binding energies of H, O and small molecules on Ru, Rh and Ir, derived from measurements, the mean absolute error was 0.33 eV (29% of the mean size) in rev-vdW-DF2, 0.49 (43%) in r²SCAN+rVV10, 0.33 (29%) in optB88-vdW and 0.29 (25%) in RPBE. In rev-vdW-DF2, all of them were too strong. RPBE's error is mostly that of NH₃ and two alkanes, which it binds too weakly or not at all. In rev-vdW-DF2, 7 differences between them of over 0.2 eV (0.61 on average) were 25% off, and 100% had the right sign. So rev-vdW-DF2 missed our pass mark (0.2 eV and 25%, with differences under 50% off and 85% right in sign). Trends between faces are barely tested. No measured case had a halogen, a precursor or a large ligand, or was on Mo or a compound.", "That check is of clean faces. Among spectators only two values were checked, water's binding among O on Ru and CO's barrier to burning among O on Rh (with 0.44 of a layer, against the measured 0.5), and the mean absolute error was 0.18 eV (20% of the mean size) in rev-vdW-DF2, 0.33 (37%) in r²SCAN+rVV10, 0.18 (21%) in optB88-vdW and 0.27 (30%) in RPBE. These are too few for a pass.", "A lower arrangement may exist. A fragment that is no step's reactant has seldom had such a start.", "Of 161 random states and tops on covered faces, a search twice as long from another seed found one lower by over 0.1 eV for 29 (18%), by 1.12 eV at most, and only a higher one for 25. It found one for 1 of the 2 that had none.", "In 14 random cases with no spin in the narrower cells, VASP's r²SCAN+rVV10 gave the saddles' heights over their two ends within 0.008 eV of this program's on average (1.0% of their mean size), and 0.04 eV at worst."], "search": "The learned potential PET-MAD relaxed 128 starts, and then 64 changes to the lowest. Some were set aside, as a spectator rose out of contact with the slab (34 starts); it broke up (10 starts); it bonded to a spectator (1 start). Another learned potential relaxed the lowest again. DFT relaxed 4 of the proposed structures.", "reaction": "SiH4(g) + HI(g) → SiH2I* + 1.5 H2(g)", "its_energy_eV": {"covered": {"rev-vdW-DF2": -1.7, "r²SCAN+rVV10": -1.74, "optB88-vdW": -1.7, "RPBE": -0.77, "range": "0.97 eV, 66% of their mean size (0.04 eV without RPBE)", "signs": "agree"}, "clean": {"rev-vdW-DF2": -1.71, "r²SCAN+rVV10": -1.82, "optB88-vdW": -1.77, "RPBE": -1.13}}, "rise_from_the_clean_face_eV": {"rev-vdW-DF2": 0.01, "r²SCAN+rVV10": 0.08, "optB88-vdW": 0.08, "RPBE": 0.36, "range": "0.35 eV, 264% of their mean size (0.07 eV without RPBE)", "signs": "too near zero to tell"}, "in_rev-vdW-DF2": {"bonded": "Si to 1 Mo and 1 Si; I to 1 Si", "bonded_on_the_clean_face": "Si to 1 Si", "bonds_to_the_slab_Å": {"Si1–Mo(s)": [2.5], "Si1–Si(s)": [2.55], "I4–Si(s)": [2.77]}, "own_bonds_Å": {"Si1–H2": 1.51, "Si1–H3": 1.51, "Si1–I4": 2.82}, "bader_charge_e": -0.32, "bader_charges_e": {"Si1": 1.37, "H2": -0.65, "H3": -0.64, "I4": -0.41}, "work_function_eV": {"the_layer_alone": 4.27, "with_it": 4.42}, "wavenumbers_cm-1": "34 60 85 113 169 283 440 609 671 883 2027 2057", "to_the_nearest_spectators_Å": ["I4–H(l) 2.68", "H3–H(l) 2.91", "I4–H(l) 3.02"], "structure_Å": "Si1 0.00 0.00 1.10; H2 -0.52 -1.03 2.07; H3 -0.50 1.33 1.60; I4 2.31 0.58 2.61; Mo(s) 0.71 -0.53 -1.23; Si(s) -1.80 0.34 -0.67; Si(s) 2.53 0.89 -0.14; H(l) 4.93 -0.01 2.47; H(l) -0.69 4.09 2.49; H(l) 3.37 3.39 2.38"}, "notes": ["Some of the clean face's values are from a cell of another width."], "run_times": ["a search for a fragment's layers with the learned potential PET-MAD (172 atoms): 1,796 s on 16 vCPUs (AMD EPYC).", "anneals by molecular dynamics, and relaxations with a learned potential, and not DFT (148 atoms): 67 s on one shared H100.", "relaxations with a learned potential, and not DFT, 2 runs (148 to 152 atoms): 2 to 3 s each on one shared H100.", "rev-vdW-DF2 relaxation of a slab in our DFT code, 9 runs (148 to 152 atoms): 127 to 809 s each on 16 vCPUs (AMD EPYC).", "rev-vdW-DF2 single point on a slab in our DFT code, with a search for lower electronic states, 4 runs (148 to 152 atoms): 31 to 348 s each on 16 vCPUs (AMD EPYC, Intel Xeon).", "a search for a fragment's poses with the learned potential PET-MAD (116 atoms): 215 s on 16 vCPUs (Intel Xeon).", "a search for a fragment's poses among spectators with the learned potential PET-MAD (152 atoms): 1,051 s on 16 vCPUs (Intel Xeon).", "r²SCAN+rVV10 single point on a slab in our DFT code, with a search for lower electronic states, 2 runs (148 to 152 atoms): 110 to 135 s each on 16 vCPUs (AMD EPYC).", "optB88-vdW single point on a slab in our DFT code, with a search for lower electronic states, 2 runs (148 to 152 atoms): 35 to 46 s each on 16 vCPUs (AMD EPYC).", "RPBE single point on a slab in our DFT code, with a search for lower electronic states, 2 runs (148 to 152 atoms): 27 to 46 s each on 16 vCPUs (AMD EPYC).", "rev-vdW-DF2 force constants of an adsorbate by finite differences in our DFT code (152 atoms): 627 s on 16 vCPUs (Intel Xeon)."]}